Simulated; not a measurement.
{"series": "recombinative desorption, as the site's atoms change (reaction: CH₃* + H* → CH₄(g); crystal: Ge; face: (001)-2×1; cover of the other sites: Cl; site: the two atoms of one dimer)", "what_changes": "the site's atoms", "about": "These values are gathered from the members' own records, and the series may have further members that aren't given here. A pair of members is compared in the methods that have both. The methods disagree on it if two put it in opposite orders, each by more than any stated margin, and it's otherwise too close to tell if one is within that margin. Signs are counted likewise. A percentage is null where the mean size is within the margin. Agreement between methods doesn't show that they're right.", "quantities": [{"quantity": "the barrier from the lowest earlier minimum on the surface to the saddle, in eV", "methods_and_checks": ["Plane-wave PAW DFT on slabs in the DFT code, with no zero-point terms. A learned potential proposed the structures, r²SCAN+rVV10 converged them, and any other method is a single point on those. This sort of step missed our check against measurements. Against 6 measured barriers to the desorption of H₂ from Si, Ge and diamond, and of HCl and HBr from Ge, with zero-point terms added and the lowest of our mechanisms for each, r²SCAN+rVV10 was off by 0.33 eV on average (15% of their mean size), and too high in 4. On the same structures the error was 0.34 eV (15%) in HSE06-D3(BJ), 0.43 eV (19%) in rev-vdW-DF2, 0.49 eV (21%) in RPBE. Of 8 differences over 0.3 eV between those cases, r²SCAN+rVV10 had the right sign in 8, and was off by 0.63 eV (39%) on average. Most of the references rest on desorption peaks with an assumed prefactor, and are uncertain by about 15%. The largest misses, on diamond, are each for one mechanism. RPBE has no dispersion term, so can put a state that dispersion binds, as it does a large adsorbed molecule, far too high. The methods' agreement is therefore also counted without it. A value “on a cluster” is a hybrid's on the slab, corrected to the named method on a cluster that is cut from it, and so isn't independent of that hybrid's."], "members": [{"member": "at the two atoms of one dimer (Ge–CH₃ and Ge–H)", "r²SCAN+rVV10": 2.36, "HSE06-D3(BJ)": 2.41, "rev-vdW-DF2": 2.09, "RPBE": 2.14, "ωB97M-V on a cluster": 2.7}, {"member": "at the two atoms of one dimer (Ge–CH₃ and Sn–H)", "note": "Its own record lists a doubt.", "r²SCAN+rVV10": 1.92, "HSE06-D3(BJ)": 1.94, "rev-vdW-DF2": 1.65, "RPBE": 1.75, "ωB97M-V on a cluster": 2.17}], "agreement": {"margin": 0.03, "all methods but RPBE and ωB97M-V on a cluster": {"on_each_member's_sign": {"agree": 2, "disagree": 0}, "on_each_pair's_order": {"agree": 1, "disagree": 0}}, "all methods": {"on_each_member's_sign": {"agree": 2, "disagree": 0}, "on_each_pair's_order": {"agree": 1, "disagree": 0}}, "HSE06-D3(BJ) against r²SCAN+rVV10": {"on_each_member's_sign": {"agree": 2, "disagree": 0}, "on_each_pair's_order": {"agree": 1, "disagree": 0}, "mean_difference": 0.035, "mean_absolute_difference_as_percent_of_the_mean_size": 1.6, "mean_absolute_difference_in_changes_between_members_as_percent_of_their_mean_size": 6.8}, "rev-vdW-DF2 against r²SCAN+rVV10": {"on_each_member's_sign": {"agree": 2, "disagree": 0}, "on_each_pair's_order": {"agree": 1, "disagree": 0}, "mean_difference": -0.27, "mean_absolute_difference_as_percent_of_the_mean_size": 12.6, "mean_absolute_difference_in_changes_between_members_as_percent_of_their_mean_size": 0.0}, "RPBE against r²SCAN+rVV10": {"on_each_member's_sign": {"agree": 2, "disagree": 0}, "on_each_pair's_order": {"agree": 1, "disagree": 0}, "mean_difference": -0.195, "mean_absolute_difference_as_percent_of_the_mean_size": 9.1, "mean_absolute_difference_in_changes_between_members_as_percent_of_their_mean_size": 11.4}, "ωB97M-V on a cluster against r²SCAN+rVV10": {"on_each_member's_sign": {"agree": 2, "disagree": 0}, "on_each_pair's_order": {"agree": 1, "disagree": 0}, "mean_difference": 0.295, "mean_absolute_difference_as_percent_of_the_mean_size": 13.8, "mean_absolute_difference_in_changes_between_members_as_percent_of_their_mean_size": 20.5}}}, {"quantity": "the largest rise on the whole way from the reactants to the products, any desorption included, in eV", "methods_and_checks": ["Plane-wave PAW DFT on slabs in the DFT code, with no zero-point terms. A learned potential proposed the structures, r²SCAN+rVV10 converged them, and any other method is a single point on those. This sort of step missed our check against measurements. Against 6 measured barriers to the desorption of H₂ from Si, Ge and diamond, and of HCl and HBr from Ge, with zero-point terms added and the lowest of our mechanisms for each, r²SCAN+rVV10 was off by 0.33 eV on average (15% of their mean size), and too high in 4. On the same structures the error was 0.34 eV (15%) in HSE06-D3(BJ), 0.43 eV (19%) in rev-vdW-DF2, 0.49 eV (21%) in RPBE. Of 8 differences over 0.3 eV between those cases, r²SCAN+rVV10 had the right sign in 8, and was off by 0.63 eV (39%) on average. Most of the references rest on desorption peaks with an assumed prefactor, and are uncertain by about 15%. The largest misses, on diamond, are each for one mechanism. RPBE has no dispersion term, so can put a state that dispersion binds, as it does a large adsorbed molecule, far too high. The methods' agreement is therefore also counted without it. A value “on a cluster” is a hybrid's on the slab, corrected to the named method on a cluster that is cut from it, and so isn't independent of that hybrid's."], "members": [{"member": "at the two atoms of one dimer (Ge–CH₃ and Ge–H)", "r²SCAN+rVV10": 2.36, "HSE06-D3(BJ)": 2.41, "rev-vdW-DF2": 2.09, "RPBE": 2.14, "ωB97M-V on a cluster": 2.7}, {"member": "at the two atoms of one dimer (Ge–CH₃ and Sn–H)", "note": "Its own record lists a doubt.", "r²SCAN+rVV10": 1.92, "HSE06-D3(BJ)": 1.94, "rev-vdW-DF2": 1.65, "RPBE": 1.75, "ωB97M-V on a cluster": 2.17}], "agreement": {"margin": 0.03, "all methods but RPBE and ωB97M-V on a cluster": {"on_each_member's_sign": {"agree": 2, "disagree": 0}, "on_each_pair's_order": {"agree": 1, "disagree": 0}}, "all methods": {"on_each_member's_sign": {"agree": 2, "disagree": 0}, "on_each_pair's_order": {"agree": 1, "disagree": 0}}, "HSE06-D3(BJ) against r²SCAN+rVV10": {"on_each_member's_sign": {"agree": 2, "disagree": 0}, "on_each_pair's_order": {"agree": 1, "disagree": 0}, "mean_difference": 0.035, "mean_absolute_difference_as_percent_of_the_mean_size": 1.6, "mean_absolute_difference_in_changes_between_members_as_percent_of_their_mean_size": 6.8}, "rev-vdW-DF2 against r²SCAN+rVV10": {"on_each_member's_sign": {"agree": 2, "disagree": 0}, "on_each_pair's_order": {"agree": 1, "disagree": 0}, "mean_difference": -0.27, "mean_absolute_difference_as_percent_of_the_mean_size": 12.6, "mean_absolute_difference_in_changes_between_members_as_percent_of_their_mean_size": 0.0}, "RPBE against r²SCAN+rVV10": {"on_each_member's_sign": {"agree": 2, "disagree": 0}, "on_each_pair's_order": {"agree": 1, "disagree": 0}, "mean_difference": -0.195, "mean_absolute_difference_as_percent_of_the_mean_size": 9.1, "mean_absolute_difference_in_changes_between_members_as_percent_of_their_mean_size": 11.4}, "ωB97M-V on a cluster against r²SCAN+rVV10": {"on_each_member's_sign": {"agree": 2, "disagree": 0}, "on_each_pair's_order": {"agree": 1, "disagree": 0}, "mean_difference": 0.295, "mean_absolute_difference_as_percent_of_the_mean_size": 13.8, "mean_absolute_difference_in_changes_between_members_as_percent_of_their_mean_size": 20.5}}}, {"quantity": "the reaction energy, in eV", "methods_and_checks": ["Plane-wave PAW DFT on slabs in the DFT code, with no zero-point terms. A learned potential proposed the structures, r²SCAN+rVV10 converged them, and any other method is a single point on those. This sort of step missed our check against measurements. Against 6 measured barriers to the desorption of H₂ from Si, Ge and diamond, and of HCl and HBr from Ge, with zero-point terms added and the lowest of our mechanisms for each, r²SCAN+rVV10 was off by 0.33 eV on average (15% of their mean size), and too high in 4. On the same structures the error was 0.34 eV (15%) in HSE06-D3(BJ), 0.43 eV (19%) in rev-vdW-DF2, 0.49 eV (21%) in RPBE. Of 8 differences over 0.3 eV between those cases, r²SCAN+rVV10 had the right sign in 8, and was off by 0.63 eV (39%) on average. Most of the references rest on desorption peaks with an assumed prefactor, and are uncertain by about 15%. The largest misses, on diamond, are each for one mechanism. RPBE has no dispersion term, so can put a state that dispersion binds, as it does a large adsorbed molecule, far too high. The methods' agreement is therefore also counted without it. A value “on a cluster” is a hybrid's on the slab, corrected to the named method on a cluster that is cut from it, and so isn't independent of that hybrid's."], "members": [{"member": "at the two atoms of one dimer (Ge–CH₃ and Ge–H)", "r²SCAN+rVV10": 1.16, "HSE06-D3(BJ)": 1.14, "rev-vdW-DF2": 0.74, "RPBE": 0.38, "ωB97M-V on a cluster": 1.23}, {"member": "at the two atoms of one dimer (Ge–CH₃ and Sn–H)", "note": "Its own record lists a doubt.", "r²SCAN+rVV10": 0.72, "HSE06-D3(BJ)": 0.7, "rev-vdW-DF2": 0.3, "RPBE": -0.08, "ωB97M-V on a cluster": 0.83}], "agreement": {"margin": 0.03, "all methods but RPBE and ωB97M-V on a cluster": {"on_each_member's_sign": {"agree": 2, "disagree": 0}, "on_each_pair's_order": {"agree": 1, "disagree": 0}}, "all methods": {"on_each_member's_sign": {"agree": 1, "disagree": 1}, "on_each_pair's_order": {"agree": 1, "disagree": 0}}, "HSE06-D3(BJ) against r²SCAN+rVV10": {"on_each_member's_sign": {"agree": 2, "disagree": 0}, "on_each_pair's_order": {"agree": 1, "disagree": 0}, "mean_difference": -0.02, "mean_absolute_difference_as_percent_of_the_mean_size": 2.1, "mean_absolute_difference_in_changes_between_members_as_percent_of_their_mean_size": 0.0}, "rev-vdW-DF2 against r²SCAN+rVV10": {"on_each_member's_sign": {"agree": 2, "disagree": 0}, "on_each_pair's_order": {"agree": 1, "disagree": 0}, "mean_difference": -0.42, "mean_absolute_difference_as_percent_of_the_mean_size": 44.7, "mean_absolute_difference_in_changes_between_members_as_percent_of_their_mean_size": 0.0}, "RPBE against r²SCAN+rVV10": {"on_each_member's_sign": {"agree": 1, "disagree": 1}, "on_each_pair's_order": {"agree": 1, "disagree": 0}, "mean_difference": -0.79, "mean_absolute_difference_as_percent_of_the_mean_size": 84.0, "mean_absolute_difference_in_changes_between_members_as_percent_of_their_mean_size": 4.5}, "ωB97M-V on a cluster against r²SCAN+rVV10": {"on_each_member's_sign": {"agree": 2, "disagree": 0}, "on_each_pair's_order": {"agree": 1, "disagree": 0}, "mean_difference": 0.09, "mean_absolute_difference_as_percent_of_the_mean_size": 9.6, "mean_absolute_difference_in_changes_between_members_as_percent_of_their_mean_size": 9.1}}}]}